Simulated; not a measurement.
{"formula": "Yb2(SeO4)3", "space_group": "P2_1/c", "property": "refractive index and optical absorption", "method": {"name": "r²SCAN by independent particles, moved to HSE06's gap, without excitons, local fields, phonons or spin–orbit coupling", "program": "dft", "known_error": "We have no test on compounds of ytterbium, and in our tests on 54 other crystals with direct gaps over 1.2 eV, it missed the refractive index measured below the gap by 3% on average."}, "notes": ["Spin–orbit coupling, which is left out, splits a partly filled f shell, and may change the gap and this spectrum markedly.", "The onsets share the error of HSE06's gap. We have no test on such magnets, and in our tests on 44 magnetic insulators of 3d metals HSE06 missed the measured gap by 0.7 eV on average.", "Coordinates of k are in the reciprocal axes of the conventional cell.", "The remaining notes are on the crystal's structure and ground state.", "r²SCAN binds trivalent Yb too weakly, by about 0.6 eV for each Yb atom beyond its usual error, and divalent YbCl₂ by 0.4, in our tests against measurement. It also puts Yb's filled 4f levels too high, which narrows the gap of a compound of divalent Yb or closes it.", "Beside the open 4f shell of trivalent Ce, Eu or Yb, the gap in r²SCAN usually opens at the 4f levels, and was 4 to 8 times too narrow in our tests on five oxides.", "With spin–orbit coupling a gap in r²SCAN is usually too narrow, so it needn't be nearer the real one than the gap without.", "r²SCAN can choose the wrong magnetic order, or give one to a crystal that really has none."], "caution": "Some of these results are doubtful; see the notes after them.", "structure": {"cell": {"a": 9.26, "b": 9.548, "c": 15.748, "beta": 124.87}, "sites": [["Yb", "4e", 0.1324, 0.0317, 0.3848], ["Yb", "4e", 0.3681, 0.0327, 0.1158], ["Se", "4e", 0.0389, 0.747, 0.5057], ["Se", "4e", 0.245, 0.124, 0.848], ["Se", "4e", 0.4663, 0.6184, 0.8568], ["O", "4e", 0.0169, 0.6282, 0.9281], ["O", "4e", 0.0296, 0.6895, 0.0992], ["O", "4e", 0.065, 0.031, 0.7775], ["O", "4e", 0.1203, 0.1348, 0.0637], ["O", "4e", 0.2017, 0.2087, 0.3254], ["O", "4e", 0.2283, 0.6693, 0.5551], ["O", "4e", 0.3337, 0.0906, 0.9704], ["O", "4e", 0.3362, 0.6052, 0.8958], ["O", "4e", 0.3305, 0.0803, 0.5486], ["O", "4e", 0.3846, 0.084, 0.8199], ["O", "4e", 0.3996, 0.5076, 0.7623], ["O", "4e", 0.4614, 0.7218, 0.3177]], "relaxed_in": "r²SCAN", "starting_structure": "a calculated one from the Materials Project"}, "values": {"refractive_index_at_long_wavelengths": 1.57, "electronic_permittivity": 2.48, "refractive_index_at_589_nm": 1.59, "birefringence_at_long_wavelengths": 0.001, "birefringence_at_589_nm": 0.001, "abbe_number": 70, "onset_of_direct_absorption_at_1_per_μm_eV": 4.97, "onset_above_band_gap_eV": 0.02, "onset_of_direct_absorption_at_10_per_μm_eV": 5.66, "direct_absorption_at_589_nm_per_μm": 0, "efficiency_of_an_ideal_solar_cell_0.5_μm_thick_by_direct_absorption_percent": 0.0}, "ground_state": {"method": "r²SCAN", "program": "dft", "energy_above_hull_meV_per_atom": 0, "magnetic_order": "ferromagnetic", "kind_of_order_is_decided_in_this_method": false}, "notes_on_the_results": {"notes": ["The shift to HSE06's gap, of 3.99 eV, is probably set by d or f levels. It would then be false for the other transitions, and this spectrum far from the real one.", "Every transition is moved up by 3.99 eV, which makes the least direct gap 4.96 eV, as in HSE06. That is also its band gap, to within 0.02 eV.", "The transition across r²SCAN's least direct gap, at the zone-boundary point k = (0.5, 0.5, −0.5), is forbidden or nearly so: its Kane energy 2|p|²/m is under 0.01 eV. No transition at that point up to 3.0 eV higher has a mean Kane energy of 1 eV.", "The polarisations' onsets lie close together: their spread, from where one reaches 1 per μm to where all do, is 0.06 eV.", "Up to 12 eV, the mean ε₂, smoothed by 0.1 eV, has a peak of 0.54 at 5.7 eV.", "The shift exceeds the gap that it corrects, so the strength of the absorption near the edge is uncertain. Where that absorption is strong, the index is uncertain too, even at long wavelengths. In a magnet one shift for all transitions is crude, and those within an ion's own shell, which colour many such crystals, are missing. r²SCAN misplaces the f levels of Yb, so the transitions from or to them are unreliable.", "The remaining notes are on the crystal's structure and ground state.", "The magnetic order is undecided, since the lowest states are too close to rank with confidence.", "The ground state's band edges weren't searched for again with spin–orbit coupling, so its gap with that may be too wide."]}, "run_times": {"this_property": ["HSE06 single point with band energies (68 atoms, 4 k-points, bands at 3 k-points, spin-polarised): 90 min on 32 vCPUs (Intel Xeon).", "r²SCAN single point with independent-particle optics, with its SCF unconverged, 2 runs (68 atoms, 36 k-points, spin-polarised): 13 min (1 k-point for the optics, 130 empty bands) and 16 min (269 empty bands) on 16 vCPUs (AMD EPYC).", "r²SCAN single point with independent-particle optics, 2 runs (68 atoms, 36 k-points, spin-polarised): 39 min (1 k-point for the optics, 130 empty bands) and 69 min (269 empty bands, k·p interpolation between the k-points) on 32 vCPUs (Intel Xeon).", "Together these used 113 vCPU-hours."]}}